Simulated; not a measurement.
{"formula": "CsBeVTe3", "space_group": "P2_1/m", "property": "effective masses", "method": {"name": "r²SCAN+rVV10 without spin–orbit coupling or phonons, as the bare bands' conductivity masses, averaged over each edge's carriers at 300 K", "program": "The DFT code and BoltzTraP2 26.3.1"}, "notes": ["A carrier's mass is the harmonic mean over directions.", "The distance to the next band is the least at one k-point, among the states within 0.1 eV of the edge.", "A density-of-states mass is that of one band with both spins which would hold as many carriers.", "The moments are held in their order, which a real crystal may have lost at 300 K. Another order, even of nearly the same energy, can halve or double a heavy mass.", "Coordinates of k are in the reciprocal axes of the conventional cell.", "The remaining notes are on the crystal's structure and ground state.", "Without a U, the gap in r²SCAN+rVV10 of a compound with moments on an open d shell can be several times too narrow.", "With spin–orbit coupling a gap in r²SCAN+rVV10 is usually too narrow, so it needn't be nearer the real one than the gap without.", "r²SCAN+rVV10 can choose the wrong magnetic order, or give one to a crystal that really has none."], "caution": "Some of these results are doubtful; see the notes after them.", "values": {"electron_mass_mₑ": 3.7, "electron_masses_by_direction_mₑ": {"at 9° from [101]": 3.0, "along b": 3.1, "at 11° from [10−1]": 6.6}, "electron_density_of_states_mass_mₑ": 2.4, "effective_density_of_conduction_states_at_300_K_per_cm3": 9.5e+19, "conduction_bottom_at": "zone-boundary point k = (0.5, 0, 0)", "distance_to_the_next_conduction_band_of_its_spin_eV": 0.0, "distance_to_the_conduction_bottom_of_the_other_spin_eV": 0.98, "hole_mass_mₑ": 0.44, "hole_masses_by_direction_mₑ": {"along [101]": 0.18, "along b": 0.97, "at 2° from [10−1]": 7.0}, "hole_density_of_states_mass_mₑ": 0.58, "effective_density_of_valence_states_at_300_K_per_cm3": 1.1e+19, "valence_top_at": "Γ", "distance_to_the_next_valence_band_of_its_spin_eV": 0.1, "distance_to_the_valence_top_of_the_other_spin_eV": 0.21}, "structure": {"cell": {"a": 10.024, "b": 4.053, "c": 10.317, "beta": 116.68}, "sites": [["Cs", "2e", 0.2025, 0.25, 0.2416], ["Be", "2e", 0.0788, 0.25, 0.5971], ["V", "2e", 0.6428, 0.25, 0.1219], ["Te", "2e", 0.1509, 0.25, 0.8535], ["Te", "2e", 0.5217, 0.25, 0.835], ["Te", "2e", 0.8007, 0.25, 0.4467]], "relaxed_in": "r²SCAN+rVV10", "starting_structure": "a calculated one from the Alexandria database"}, "ground_state": {"method": "r²SCAN+rVV10", "program": "dft", "energy_above_hull_meV_per_atom": 17, "magnetic_order": "ferromagnetic", "kind_of_order_is_decided_in_this_method": false}, "notes_on_the_results": {"notes": ["Spin–orbit coupling, which is left out, takes much of r²SCAN+rVV10's gap, so the real masses may be far from these, and even several times lighter.", "The real crystal may be a metal, without these band edges.", "The remaining notes are on the crystal's structure and ground state.", "The magnetic order is undecided, since the lowest states are too close to rank with confidence."], "on_the_method": {"known_error": "We have no test on magnets or on bands as narrow as its electrons', whose masses depend strongly on the functional, and whose real carriers often hop as small polarons."}}, "run_times": {"this_property": ["r²SCAN+rVV10 single point with band energies, 6 runs (12 atoms, 120 k-points, spin-polarised): from 24 s (bands at 46 k-points) to 2.2 min (bands at 256 k-points) on 16 vCPUs (Intel Xeon), summing to 6.9 min.", "BoltzTraP2, band interpolation and Boltzmann transport (12 atoms, 7 bands, 805 irreducible k-points): 19 s on 4 vCPUs (AMD EPYC).", "Together these used 1.9 vCPU-hours."]}}